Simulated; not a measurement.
{"step": "AlI3* → AlI2* + I*", "face": "NiAl(100)", "about": "Part of a network of reactions for the thermal atomic layer deposition of NiAl on itself. The slab was cut from the crystal at rev-vdW-DF2's lattice (a = 2.881 Å), and is 8.6 Å thick, with its lowest 57% of atoms held and Al outermost. In rev-vdW-DF2 its surface energy is 26% above that of the lowest face that was tried, (110), at chemical potentials midway between those of the film's equilibria with its two neighbouring solids. In rev-vdW-DF2's tests of this slab with Cl, CO and an adatom, a finer k-mesh than the energies' moved an energy of adsorption by up to 0.02 eV (1.4%), a wider cell (where the site was the same) by 0.007 eV (0.4%), and more held layers by 0.03 eV (1.9%), where the percentages are of those energies' mean size.", "method": "Plane-wave PAW DFT in our DFT code. rev-vdW-DF2 made the structures and vibrations, from starts that learned potentials proposed, and r²SCAN+rVV10, optB88-vdW and RPBE are single points on those structures. optB88-vdW is close kin to rev-vdW-DF2, so their agreement shows little, and RPBE has no dispersion, so it binds large fragments too weakly. A star marks what is adsorbed. Each fragment is alone in its cell on a clean face, where a film that grows is crowded and rough. Energies are electronic, with no zero-point energy unless they say so. The slab is Al48Ni36, with its lowest 48 atoms held, in a cell of 1.00 nm² by 27.5 Å, with a dipole correction. Its k-mesh is 2×2 shifted for structures and 3×3 shifted for energies, which are extrapolated from a Gaussian smearing of 0.2 eV. Each energy had a search for lower electronic states. rev-vdW-DF2's also tested for a magnet, and the other methods have spin only where it found one. Wavenumbers are with the slab held still, so by the reduced mass the stretch of a bond to one of its atoms is too low, by up to about half where that atom is much the lighter. Reactants and products are each at their lowest found, and apart, from runs that aren't among those timed here. For a metal complex that any cycle doses, a whole silane, H2, O2, O3 and N2O, that is only among the forms in which it lands from the gas. Free molecules and solids were relaxed in rev-vdW-DF2 too, in cells and meshes of their own, and each method has one cutoff for them and the slab. Atoms count as bonded within 1.22 times the sum of their covalent radii plus 0.1 Å, and hollows of different stacking aren't told apart.", "search": "The learned potential PET-MAD began 18 scans and 40 guesses with the bonds half made, and refined the lowest, which it also tried at 24 other places. Another learned potential climbed from 32 copies of the lowest tops. DFT tried 3 of the lowest paths, and a lower one may exist. Moves between sites and conformers are taken to be faster than the step. One calculator jumped between all these structures, which is the likely cause of any warning on its trajectory's energy.", "known_errors": ["Against 15 barriers of small molecules on Ru, Rh, Ir and NiAl, derived from measurements (three are those of functionals that match molecular beams, one of them RPBE), the mean absolute error was 0.41 eV (46% of the mean size) in rev-vdW-DF2, 0.50 (55%) in r²SCAN+rVV10, 0.35 (39%) in optB88-vdW and 0.16 (18%) in RPBE. On average rev-vdW-DF2 put the 7 from the gas 0.56 eV (77%) too low, the 5 splittings on the surface 0.29 eV (31%) too low and the 3 recombinations 0.28 eV (22%) too high. In rev-vdW-DF2, 29 differences between them of over 0.2 eV (0.87 on average) were 58% off, and 86% had the right sign. So rev-vdW-DF2 missed our pass mark (0.2 eV and 25%, with differences under 50% off and 85% right in sign). RPBE met it. Trends between faces are barely tested. No measured case had a halogen, a precursor or a large ligand, or was on Mo or a silicide.", "In all 26 whole reactions that were checked against tabulated enthalpies (of metal halides, carbonyls and RuO₄), all four methods put the way from the gaseous precursor to the film too far uphill, by a mean 1.6 to 1.9 eV a molecule (47% to 57% of the mean size). Their spread doesn't show this error, and how it's shared among the steps is unknown.", "A random 162 steps were searched again on PET-MAD alone, about three times as hard and from another seed. In rev-vdW-DF2 its top was over 0.1 eV lower (about 14% of a typical barrier) in 24, and that much higher in 11. Only 10 of the lower ones were converged saddles that lead to the products, and those were at most 0.5 eV lower.", "As a test of the program alone, VASP made r²SCAN+rVV10 single points on the same structures for 1099 steps of smaller fragments without spin. Its barriers differed from our DFT code's by a mean 0.004 eV (0.6% of their mean size), and by at most 0.03."], "outcome": "The top is a saddle that was converged on DFT's forces, with a negative curvature along its mode. DFT relaxations from its two sides gave the structures before and after it. Those could stop at 0.05 eV/Å, so either may be a shelf and no true minimum.", "top_above_the_reactants_eV": {"rev-vdW-DF2": 0.11, "r²SCAN+rVV10": 0.0, "optB88-vdW": 0.14, "RPBE": -0.11, "range": "0.25 eV, of values near zero (0.14 eV without RPBE)"}, "top_above_the_free_molecule_eV": {"rev-vdW-DF2": -3.03, "r²SCAN+rVV10": -3.18, "optB88-vdW": -3.04, "RPBE": -1.93, "range": "1.25 eV, 45% of their mean size (0.15 eV without RPBE)", "signs": "agree"}, "rates": {"about": "By transition-state theory, at kT/h over the highest in free energy of the top and the two sides, with no tunnelling, diffusion or count of equivalent paths. Where two fragments meet, a constant is per site, and is to be multiplied by both coverages. The adsorbate's atoms vibrate harmonically on a rigid slab, with imaginary modes and those under 50 cm⁻¹ raised to that, which understates the entropy of what is loosely bound.", "°C": [200, 300, 400], "forward": {"rev-vdW-DF2_zero_point_change_to_the_top_eV": 0.0, "rev-vdW-DF2_prefactor_over_the_top_at_300_°C_per_s": "9.2e+11", "log10_rate_constant_per_s": {"rev-vdW-DF2": [10.8, 11.0, 11.1], "r²SCAN+rVV10": [11.9, 11.9, 11.9], "optB88-vdW": [10.5, 10.7, 10.9], "RPBE": [13.0, 12.9, 12.8], "range": [2.5, 2.2, 1.9], "range_without_RPBE": [1.4, 1.2, 1.0]}}, "backward": {"rev-vdW-DF2_zero_point_change_to_the_top_eV": 0.0, "rev-vdW-DF2_prefactor_over_the_top_at_300_°C_per_s": "7.6e+11", "log10_rate_constant_per_s": {"rev-vdW-DF2": [7.5, 8.2, 8.8], "r²SCAN+rVV10": [8.3, 8.9, 9.4], "optB88-vdW": [7.3, 8.1, 8.7], "RPBE": [8.8, 9.4, 9.8], "range": [1.5, 1.3, 1.1], "range_without_RPBE": [1.0, 0.8, 0.7]}}, "from_the_gas": {"about": "Of an ideal gas that is trapped at every collision, and then either leaves or takes this step, on 15 sites a nm².", "collisions_per_site_and_s_at_10_Pa": [4000.0, 3600.0, 3400.0], "log10_chance_per_collision": {"rev-vdW-DF2": [0.0, 0.0, 0.0], "r²SCAN+rVV10": [0.0, 0.0, 0.0], "optB88-vdW": [0.0, 0.0, 0.0], "RPBE": [0.0, 0.0, 0.0], "range": [0.0, 0.0, 0.0], "range_without_RPBE": [0.0, 0.0, 0.0]}}}, "in_rev-vdW-DF2": {"apart": {"AlI3*": "Al to 1 Al; I to 1 Al (×3)", "AlI2*": "Al to 2 Al; I to 1 Al (×2)", "I*": "I to 2 Al"}, "along_the_path": {"before": {"eV_against_the_top_on_the_structures_mesh": -0.01, "parting_Al1–I4_Å": 3.07, "bonded": "Al to 2 Al; I to 2 Al (×2)"}, "top": {"eV_against_the_top_on_the_structures_mesh": 0.0, "parting_Al1–I4_Å": 3.27, "bonded": "Al to 2 Al; I to 2 Al (×2)"}, "after": {"eV_against_the_top_on_the_structures_mesh": -0.28, "parting_Al1–I4_Å": 4.59, "bonded": "Al to 2 Al; I to 1 Al; I to 2 Al"}}, "at_the_top": {"bonds_to_the_slab_Å": {"Al1–Al(s)": [2.62, 2.64], "I2–Al(s)": [2.76, 3.02], "I4–Al(s)": [2.8, 2.82]}, "own_bonds_Å": {"Al1–I2": 2.97, "Al1–I3": 2.55}, "bader_charge_e": -1.46, "bader_charges_e": {"Al1": 0.66, "I2": -0.71, "I3": -0.7, "I4": -0.71}, "work_function_eV": {"clean": 4.22, "with_it": 4.81}, "largest_move_of_a_slab_atom_Å": 0.12, "wavenumbers_cm-1": "12i 16 33 36 48 60 83 86 108 124 161 366", "structure_Å": "Al1 0.00 0.00 2.28; I2 2.29 -1.88 2.46; I3 0.02 0.33 4.81; I4 -2.75 1.77 2.39; Al(s) -0.95 -1.13 0.09; Al(s) 0.67 1.25 0.08; Al(s) 3.00 -0.34 -0.04; Al(s) 1.45 -2.72 -0.03; Al(s) -1.75 2.83 -0.02; Al(s) -3.33 0.49 -0.02"}}, "notes": ["In RPBE the top lies below the reactants or the products, so the barrier is only the rise to the higher of those."], "doubts": ["Some of these results are doubtful; see the notes after them."], "notes_on_the_results": {"doubts": ["On PET-MAD the molecule broke as it landed in 49 of 112 tries, so it probably also has a faster way to split than this one."]}, "run_times": ["a search for a fragment's poses with the learned potential PET-MAD (88 atoms): 903 s on 16 vCPUs (Intel Xeon).", "a search for a step's saddles with the learned potential PET-MAD (88 atoms): 630 s on 16 vCPUs (AMD EPYC).", "rev-vdW-DF2 search for a saddle and its ends in our DFT code, with the learned potential PET-MAD choosing the steps, 2 runs (88 atoms): 314 to 2,188 s each on 16 vCPUs (AMD EPYC, Intel Xeon).", "rev-vdW-DF2 relaxation of a slab in our DFT code (84 atoms): 53 s on 16 vCPUs (Intel Xeon).", "rev-vdW-DF2 single point on a slab in our DFT code, with a search for lower electronic states, 3 runs (84 to 88 atoms): 37 to 598 s each on 16 vCPUs (AMD EPYC, Intel Xeon).", "r²SCAN+rVV10 single point on a slab in our DFT code, with a search for lower electronic states, 2 runs (84 to 88 atoms): 130 to 139 s each on 16 vCPUs (AMD EPYC).", "optB88-vdW single point on a slab in our DFT code, with a search for lower electronic states, 2 runs (84 to 88 atoms): 43 to 73 s each on 16 vCPUs (AMD EPYC, Intel Xeon).", "RPBE single point on a slab in our DFT code, with a search for lower electronic states, 2 runs (84 to 88 atoms): 44 to 47 s each on 16 vCPUs (AMD EPYC, Intel Xeon).", "searches for saddles and their ends with a learned potential, and not DFT (88 atoms): 9 s on one shared H100.", "rev-vdW-DF2 force constants of an adsorbate by finite differences in our DFT code (88 atoms): 435 s on 16 vCPUs (Intel Xeon)."]}